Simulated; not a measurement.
{"formula": "TlMnAsI6", "space_group": "P312", "property": "electric field gradients and quadrupole couplings", "method": {"name": "r²SCAN+U+rVV10 (U = 1.7 eV on Mn)", "program": "dft", "known_error": "In our tests on 74 crystals, none a known magnet or with a U, 83 quadrupole couplings lay typically 10% from the measured ones, but small ones can be far off, and in four salts with nearly degenerate d orbitals Fe's Mössbauer splittings were mostly 1.6 to 3 times too large."}, "notes": ["The gradients are for atoms at rest. Vzz is the tensor's principal value of largest size. A coupling is the size of eQVzz/h, for the isotope's tabulated quadrupole moment Q (Stone, IAEA, INDC(NDS)-0833, 2021).", "Spin–orbit coupling is left out, which can move the gradients at and beside Tl and I. In our tests it moved some heavy elements' by next to nothing, and Bi's in Bi₂Se₃ by over half.", "We haven't compared a gradient at Tl with measurement, so the known error doesn't cover it.", "The gradients are those of the magnetic state, whose order, uneven filling of the orbitals or slight distortion can give a site a gradient or an asymmetry that the structure's symmetry forbids. Where it makes a site's atoms differ, the largest is given. An NQR line leaves out the hyperfine field of that order, which would split it.", "The remaining notes are on the crystal's structure and ground state.", "In our tests on five chlorides and bromides, the gap in r²SCAN with a U was up to 1.5 eV too narrow.", "With spin–orbit coupling a gap in r²SCAN+U+rVV10 is usually too narrow, so it needn't be nearer the real one than the gap without.", "r²SCAN+U+rVV10 can choose the wrong magnetic order, or give one to a crystal that really has none."], "caution": "Some of these results are doubtful; see the notes after them.", "values": {"sites": {"Tl": {"Vzz_1e21_V_per_m2": -2.87, "asymmetry": 0.0}, "Mn": {"Vzz_1e21_V_per_m2": 0.011, "asymmetry": 0.12, "isotope": "55Mn", "quadrupole_coupling_size_MHz": 0.088, "highest_NQR_line_MHz": 0.026}, "As": {"Vzz_1e21_V_per_m2": 0.093, "asymmetry": 0.11, "isotope": "75As", "quadrupole_coupling_size_MHz": 0.703, "highest_NQR_line_MHz": 0.352}, "I": {"Vzz_1e21_V_per_m2": 40.4, "asymmetry": 0.85, "Vzz_axis": "towards a neighbouring As", "isotope": "127I", "quadrupole_coupling_size_MHz": 673, "highest_NQR_line_MHz": 182}}}, "structure": {"cell": {"a": 7.412, "c": 7.409}, "sites": [["Tl", "1a", 0, 0, 0], ["Mn", "1d", "1/3", "2/3", 0.5], ["As", "1f", "2/3", "1/3", 0.5], ["I", "6l", -0.003, 0.366, 0.7255]], "relaxed_in": "r²SCAN+U+rVV10 (U = 1.7 eV on Mn)", "starting_structure": "a calculated one from the Alexandria database"}, "ground_state": {"method": "r²SCAN+U+rVV10", "program": "dft", "energy_above_hull_meV_per_atom": 47, "magnetic_order": "antiferromagnetic"}, "notes_on_the_results": {"notes": ["By Löwdin's projections, I's p orbital along the axis of Vzz holds 1.54 electrons, and the two across it 1.87 each on average. These counts move charge from anions to cations, so they compare only between sites with like neighbours, and to about 0.03 electron. In our tests such counts followed large changes of a gradient, but not always those of about 10%.", "Where the asymmetry is near 1, Vzz's sign and axis say little.", "The remaining notes are on the crystal's structure and ground state.", "The spins lie 7.4 Å or more apart and hardly couple, so they would be paramagnetic at all but the lowest temperatures.", "The ground state's band edges weren't searched for again with spin–orbit coupling, so its gap with that may be too wide."]}, "run_times": {"this_property": ["r²SCAN+U+rVV10 single point with electric field gradients (18 atoms, 90 k-points, spin-polarised): 1.8 min on 16 vCPUs (Intel Xeon).", "r²SCAN+U+rVV10 single point (18 atoms, 90 k-points, spin-polarised): 2.5 min on 16 vCPUs (Intel Xeon).", "Together these used 70 vCPU-minutes."]}}